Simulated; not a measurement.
{"formula": "La5AuGa4", "space_group": "P4/mmm", "property": "Mössbauer parameters", "of": {"nucleus": "197Au"}, "method": {"name": "r²SCAN", "program": "dft", "known_error": "Those of linear gold(I) were 11 to 38% too small, and those of square-planar gold(III) up to 1.9 mm/s off, most of all where the measured one is near zero."}, "notes": ["Spin–orbit coupling is left out, which can move the gradients at and beside Au. In our tests it moved some heavy elements' by next to nothing, and Bi's in Bi₂Se₃ by over half.", "The line was fitted to shifts from −1.47 to +2.45 mm/s, so one outside that range may be further off."], "values": {"sites": {"Au": {"isomer_shift_mm_per_s": null, "quadrupole_splitting_mm_per_s": -0.62, "Vzz_1e21_V_per_m2": -5.85, "asymmetry": 0, "Vzz_axis": "along c"}}}, "structure": {"cell": {"a": 3.752, "c": 19.048}, "sites": [["La", "1a", 0, 0, 0], ["La", "2g", 0, 0, 0.1992], ["La", "2g", 0, 0, 0.3985], ["Au", "1d", 0.5, 0.5, 0.5], ["Ga", "2h", 0.5, 0.5, 0.0987], ["Ga", "2h", 0.5, 0.5, 0.2994]], "relaxed_in": "r²SCAN", "starting_structure": "a calculated one from the Alexandria database"}, "ground_state": {"method": "r²SCAN", "program": "dft", "energy_above_hull_meV_per_atom": 72, "magnetic_order": "none"}, "notes_on_the_results": {"notes": ["The parameters are for atoms at rest. Velocities are for the γ ray of 77.3 keV. The splitting has the sign of eQVzz, for the ground level's tabulated quadrupole moment Q of +547 mb (Stone, IAEA, INDC(NDS)-0833, 2021).", "At Au the isomer shift comes out as +6.73 mm/s.", "By Löwdin's projections in the DFT code, Au's d orbitals hold 9.61 electrons, and dxy + dx²−y² − (dxz + dyz)/2 − dz² is −0.01, with z along the axis of Vzz. These counts move charge from anions to cations, so they compare only between sites with like neighbours, and to about 0.03 electron. A positive imbalance makes Vzz more positive, but uneven p orbitals, which aren't counted, often outweigh it.", "The isomer shift is against a source in Pt, from the density at the nucleus by a straight line that is fitted to the measured shifts of 12 sites. It misses those by nearly a fifth of their range, so the shift isn't given as a value."]}, "run_times": {"this_property": ["r²SCAN single point with electric field gradients (10 atoms, 1,452 k-points): 34 s on 4 vCPUs (AMD EPYC).", "r²SCAN single point with electric field gradients on a coarser k-mesh as a check (10 atoms, 864 k-points): 52 s on 4 vCPUs (Intel Xeon).", "r²SCAN single point (10 atoms, 507 k-points): 61 s on 4 vCPUs (AMD EPYC).", "Together these used 9.8 vCPU-minutes."]}}